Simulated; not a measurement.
{"molecule": "SeHBr", "what": "The cross section and rate for the ionisation of bromohydridoselenium by electrons, with its polarisability, in the gas", "formula": "HBrSe", "about": "Each species is calculated as one molecule in vacuum, in its lowest form found. Molecules are chosen to fill series, and some have never been made.", "series": ["The ions of MHBr, in the gas", "The ions of SeBrX, in the gas", "The ions of SeHX, in the gas", "The ions of SeH₂₋ₙBrₙ, in the gas"], "method": {"structure": "The lowest form found of the neutral, a singlet, from starts that the learned potential OrbMol-v2 proposed. It was relaxed in ωB97X-D3(BJ), in PySCF.", "cross_section": "The binary-encounter-Bethe (BEB) model of Kim and Rudd (Phys. Rev. A 50, 3954), a formula with no fitted constant, on the binding and kinetic energies of Hartree–Fock orbitals from PySCF 2.15.1. Those are in def2-TZVP. The level with the largest share (94%) of the orbital that ωB97X-D3(BJ)'s ion lacks is moved to ωB97M-V's vertical ionisation energy, as is any that lies above that, and the others keep Hartree–Fock's energies, which are often too deep. The rates depend strongly on those levels, so they're rougher than the peak. It's the total over all the ions that a collision gives, but leaves out excitation followed by autoionisation. Orbitals of like energies are listed together. Atoms beyond Ne have that basis uncontracted, and SBKJC core potentials, after Huo and Kim (Chem. Phys. Lett. 319, 576). Ionisation from those cores is left out.", "on_G₀W₀'s_levels": "The same sum, on ωB97X-D3(BJ)'s orbitals in that basis, with their binding energies from PySCF's G₀W₀ (density-fitted, by analytic continuation), and with no level moved. Each estimates a band of the photoelectron spectrum, without spin–orbit coupling, though beyond about 20 eV a real band often breaks up into satellites. Levels that DFT puts deeper than 40 eV only keep DFT's energies, and are marked so. A level's make-up is Löwdin's, in the free atoms' orbitals.", "dipole_and_polarisability": "ωB97M-V without its VV10 term, in PySCF, with all electrons in x2c-TZVPPall and diffuse functions. The polarisability is the electronic part alone, from the dipole in small static fields."}, "checks_against_measurements": ["On 13 measured peak cross sections of main-group molecules (etchants, CO2 and halides of Si, Ga, Ge and Sn), BEB on Hartree–Fock's levels is off by a mean of 1.54 Å² (20.6%), and it misses the limits that were set beforehand (20% in values, 50% in their differences, and 85% of those with the right sign). Its mean signed error is -9.8%, and its largest is 3.71 Å². Its differences between related molecules are 38% off, and 10 of the 11 that are clearly not zero have the right sign. On those 13, BEB on G₀W₀'s levels is off by 22.7%, and misses the limits too. On 7 more (alcohols, oxides of nitrogen and C2H2), which are too few to judge, the two are off by 12.5% and 20.6%, or 16.1% and 19.5% with a rough value for SiMe4.", "The rates, and the cross sections away from the peak, aren't checked.", "On 240 measured photoelectron bands up to 20 eV, of 50 small closed-shell molecules with no metal (matched in order), G₀W₀ is off by a mean of 0.24 eV (1.6%) and at most 1.0 eV, which passes the limit of 3% that was set beforehand. On 58 measured first bands of closed shells, many with heavy atoms, G₀W₀ is off by a mean of 0.15 eV (1.3%) and at most 0.5 eV, which passes the limit of 3% that was set beforehand. Radicals' aren't checked.", "On 16 measured polarisabilities (of hydrides, halides, three metallocenes and OsO4), ωB97M-V is off by a mean of 0.31 Å³ (3.6%), which passes the limit of 6% that was set beforehand, as do its trends. It had no case like this one, so this counts as unchecked."], "vertical_ionisation_energy_eV": {"ωB97M-V": 9.32, "PBE0-D3(BJ)": 9.22, "r²SCAN-D4": 9.16, "B2GP-PLYP-D3(BJ)": 9.26, "CCSD(T)": 9.33}, "Hartree–Fock_orbitals_[binding_eV,kinetic_eV,electrons]": [[9.5, 17.7, 2, "moved to the ionisation energy"], [11.4, 18.8, 2], [12.6, 15.9, 2], [13.2, 17.0, 2], [15.2, 16.1, 2], [24.7, 13.6, 2], [29.1, 11.6, 2]], "BEB_cross_section_Å²": {"10 eV": 0.145, "12 eV": 0.659, "15 eV": 2.01, "20 eV": 4.29, "30 eV": 6.85, "50 eV": 8.51, "70 eV": 8.53, "100 eV": 7.91, "200 eV": 5.84, "500 eV": 3.24, "1000 eV": 1.91}, "its_peak": {"eV": 60, "Å²": 8.61}, "BEB_rate_coefficient_for_Maxwellian_electrons_m³_per_s": {"kT = 2 eV": {"value": 3.6e-16, "with_the_methods'_highest_and_lowest_ionisation_energies": [3.6e-16, 3.9e-16]}, "kT = 3 eV": {"value": 2.6e-15, "with_the_methods'_highest_and_lowest_ionisation_energies": [2.6e-15, 2.8e-15]}, "kT = 5 eV": {"value": 1.6e-14, "with_the_methods'_highest_and_lowest_ionisation_energies": [1.6e-14, 1.6e-14]}, "kT = 10 eV": {"value": 7.1e-14, "with_the_methods'_highest_and_lowest_ionisation_energies": [7.1e-14, 7.3e-14]}}, "on_G₀W₀'s_levels": {"G₀W₀_levels_[binding_eV,kinetic_eV,electrons,make-up]": [[9.3, 17.9, 2, "69% Se 4p, 31% Br 4p"], [11.0, 19.0, 2, "86% Br 4p"], [11.9, 15.9, 2, "69% Br 4p, 31% Se 4p"], [12.9, 17.1, 2, "45% Br 4p, 43% Se 4p"], [14.6, 16.3, 2, "46% Se 4p, 25% H 1s"], [22.0, 14.0, 2, "54% Se 4s, 27% Br 4s"], [25.3, 11.7, 2, "66% Br 4s, 24% Se 4s"]], "BEB_cross_section_Å²": {"10 eV": 0.155, "12 eV": 0.74, "15 eV": 2.29, "20 eV": 4.68, "30 eV": 7.45, "50 eV": 9.15, "70 eV": 9.12, "100 eV": 8.42, "200 eV": 6.18, "500 eV": 3.41, "1000 eV": 2.01}, "its_peak": {"eV": 58, "Å²": 9.23}, "BEB_rate_coefficient_for_Maxwellian_electrons_m³_per_s": {"kT = 2 eV": 4e-16, "kT = 3 eV": 3e-15, "kT = 5 eV": 1.7e-14, "kT = 10 eV": 7.8e-14}, "agreement": "Its first level, at 9.28 eV, is 1% below ωB97M-V's vertical ionisation energy without its spin–orbit shift. Its peak is 7% above that on Hartree–Fock's levels, and its rate at kT = 3 eV is 12% above theirs."}, "in_ωB97M-V": {"dipole_moment_D": 1.16, "mean_polarisability_Å³": 7.69}, "atoms_in_ωB97X-D3(BJ)_Å": "Se 0.000 0.000 0.000; H 0.070 -1.349 0.567; Br 2.277 0.340 0.074", "run_times": ["ωB97X-D3(BJ) relaxations of a neutral species, with its vibrations, and its single points in four functionals and with spin–orbit coupling, and its ions at that structure, its Hartree–Fock orbitals and its dipole in small fields, in PySCF (3 atoms): 121 s on 4 vCPUs (AMD EPYC).", "ωB97X-D3(BJ) single points of a neutral and its cation, with the neutral's Hartree–Fock orbitals and G0W0 levels, in PySCF (3 atoms): 28 s on 4 vCPUs (AMD EPYC)."]}